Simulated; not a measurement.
{"formula": "Ba9S2Br14", "space_group": "P-3", "property": "electric field gradients and quadrupole couplings", "method": {"name": "r²SCAN+rVV10", "program": "dft", "known_error": "In our tests on 74 crystals, 83 quadrupole couplings of various elements lay typically 10% from the measured ones, and within 25% four times in five, though small ones can be far off."}, "notes": ["The gradients are for atoms at rest. Vzz is the tensor's principal value of largest size. A coupling is the size of eQVzz/h, for the isotope's tabulated quadrupole moment Q (Stone, IAEA, INDC(NDS)-0833, 2021). A site's number counts its element's sites in the structure's order.", "The remaining notes are on the crystal's structure and ground state.", "The gap of a halide in r²SCAN+rVV10 is typically 25 to 35% too narrow, by our tests."], "caution": "Some of these results are doubtful; see the notes after them.", "values": {"sites": {"Ba1": {"Vzz_1e21_V_per_m2": -1.58, "asymmetry": 0.0, "isotope": "137Ba", "quadrupole_coupling_size_MHz": 9.01, "highest_NQR_line_MHz": 4.51}, "Ba2": {"Vzz_1e21_V_per_m2": -4.38, "asymmetry": 0.0, "isotope": "137Ba", "quadrupole_coupling_size_MHz": 25.0, "highest_NQR_line_MHz": 12.5}, "Ba3": {"Vzz_1e21_V_per_m2": -8.51, "asymmetry": 0.6, "isotope": "137Ba", "quadrupole_coupling_size_MHz": 48.5, "highest_NQR_line_MHz": 25.7}, "S": {"Vzz_1e21_V_per_m2": 0.72, "asymmetry": 0.0, "isotope": "33S", "quadrupole_coupling_size_MHz": 1.21, "highest_NQR_line_MHz": 0.604}, "Br1": {"Vzz_1e21_V_per_m2": 2.59, "asymmetry": 0.0, "Vzz_axis": "along c (towards a neighbouring Ba)", "isotope": "79Br", "quadrupole_coupling_size_MHz": 19.4, "highest_NQR_line_MHz": 9.68}, "Br2": {"Vzz_1e21_V_per_m2": -2.49, "asymmetry": 0.44, "Vzz_axis": "at 75° to its shortest bond (to Ba)", "isotope": "79Br", "quadrupole_coupling_size_MHz": 18.6, "highest_NQR_line_MHz": 9.61}, "Br3": {"Vzz_1e21_V_per_m2": -2.54, "asymmetry": 0.89, "Vzz_axis": "at 59° to its shortest bond (to Ba)", "isotope": "79Br", "quadrupole_coupling_size_MHz": 19.0, "highest_NQR_line_MHz": 10.7}}}, "structure": {"cell": {"a": 9.37, "c": 12.932}, "sites": [["Ba", "1a", 0, 0, 0], ["Ba", "2d", "1/3", "2/3", 0.0321], ["Ba", "6g", 0.0599, 0.3536, 0.3406], ["S", "2d", "1/3", "2/3", 0.2602], ["Br", "2c", 0, 0, 0.2558], ["Br", "6g", 0.0323, 0.6795, 0.9084], ["Br", "6g", 0.0695, 0.3868, 0.5951]], "relaxed_in": "r²SCAN+rVV10", "starting_structure": "a calculated one from the Alexandria database"}, "ground_state": {"method": "r²SCAN+rVV10", "program": "dft", "energy_above_hull_meV_per_atom": 58, "magnetic_order": "none"}, "notes_on_the_results": {"notes": ["By Löwdin's projections, Br1's p orbital along the axis of Vzz holds 1.81 electrons, and the two across it 1.82 each on average; Br2's p orbital along the axis of Vzz holds 1.84 electrons, and the two across it 1.82 each on average; Br3's p orbital along the axis of Vzz holds 1.83 electrons, and the two across it 1.82 each on average. These counts move charge from anions to cations, so they compare only between sites with like neighbours, and to about 0.03 electron. In our tests an imbalance of under 0.2 electron followed the gradient poorly.", "Where the asymmetry is near 1, Vzz's sign and axis say little."]}, "run_times": {"this_property": ["r²SCAN+rVV10 single point with electric field gradients (25 atoms, 48 k-points): 12 s on 16 vCPUs (Intel Xeon).", "r²SCAN+rVV10 single point (25 atoms, 48 k-points): 10 s on 16 vCPUs (AMD EPYC).", "Together these used 5.9 vCPU-minutes."]}}